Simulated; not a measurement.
{"formula": "LiAgPo", "space_group": "F-43m", "property": "spin–orbit splittings at the band edges", "method": {"name": "r²SCAN with spin–orbit coupling", "program": "dft", "known_error": "In our tests on 11 semiconductors with no atom heavier than tellurium, r²SCAN's split-off energies were typically 5% under the measured ones (in Carrier and Wei, arXiv:cond-mat/0403409), while its gaps are usually too narrow, and its spin splittings have had only one test against measurement (Sakano et al., arXiv:1205.3005)."}, "notes": ["The bands, and so the gap, were made self-consistent with spin–orbit coupling, with no atom moved.", "The remaining notes are on the crystal's structure and ground state.", "Nearly all the compounds of Po from which the hull is built are copies of like elements' compounds, so a missing competing phase is likelier than usual.", "Without spin–orbit coupling, the gap in r²SCAN+rVV10 of a compound of Pb, Bi or Po can be far wider than the real one, as it is in PbTe and Bi₂Te₃.", "With spin–orbit coupling a gap in r²SCAN+rVV10 is usually too narrow, so it needn't be nearer the real one than the gap without."], "structure": {"cell": {"a": 6.751}, "sites": [["Li", "4a", 0, 0, 0], ["Ag", "4b", 0.5, 0.5, 0.5], ["Po", "4c", 0.25, 0.25, 0.25]], "relaxed_in": "r²SCAN+rVV10", "starting_structure": "a guess, made by putting other elements into another crystal's structure, with its cell estimated from like compounds, by learned potentials and a fit to DFT's volumes"}, "values": {"r²SCAN_gap_without_the_coupling_eV": 0.18, "r²SCAN_gap_with_the_coupling_eV": 0.0}, "ground_state": {"method": "r²SCAN+rVV10", "program": "dft", "energy_above_hull_meV_per_atom": 69, "magnetic_order": "none"}, "notes_on_the_results": {"notes": ["With the coupling any gap is under 0.05 eV in this functional, so there are no band edges to tell of."]}, "run_times": {"this_property": ["r²SCAN single point, 2 runs (3 atoms): 3 s (5×5×5 k-mesh) and 7 s (8×8×8 k-mesh) on 4 vCPUs (Intel Xeon).", "r²SCAN single point with band energies, 3 runs (3 atoms, 7×7×7 k-mesh): from 5 s (bands at 2 k-points) to 12 s (bands at 68 k-points) on 4 vCPUs (Intel Xeon), summing to 22 s.", "r²SCAN+SOC single point with band energies (3 atoms, 6×6×6 k-mesh, with a search for the band edges over many further k-points): 36 s on 4 vCPUs (Intel Xeon).", "Together these used 4.5 vCPU-minutes."]}}